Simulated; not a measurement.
{"formula": "Ga7AlP8", "space_group": "F-43m", "property": "vacancy", "of": {"defect": "Ga vacancy", "site": ["Ga", "4a", 0, 0, 0], "charge": 0}, "method": {"name": "r²SCAN supercell, relaxed in a fixed cell", "program": "dft", "known_error": "In 25 pure metals the vacancy's energy was 0.3 eV from the measured one on average and up to 1.1 eV off, and five vacancies other than O's in compounds with a gap were 0.2 to 1.1 eV too low; no alloy or metallic compound was checked, and of magnetic compounds only two oxides, whose O vacancies were 0.3 and 0.9 eV too high."}, "notes": ["It is in a supercell of 64 atoms that repeats every 10.9 Å.", "In the compound the chemical potential of Ga is at most its element's, and wherever it is lower, the vacancy costs less by as much.", "Only the neutral defect was calculated, though in a crystal with a gap a charged one may cost less.", "An element's sites are numbered in the order in which the structure lists them.", "The remaining notes are on the crystal's structure and ground state.", "The gap in r²SCAN is typically 20 to 30% too narrow, by our tests."], "caution": "Some of these results are doubtful; see the notes after them.", "structure": {"cell": {"a": 10.912}, "sites": [["Ga", "4a", 0, 0, 0], ["Ga", "24g", 0.0001, 0.25, 0.25], ["Al", "4b", 0.5, 0.5, 0.5], ["P", "16e", 0.375, 0.375, 0.375], ["P", "16e", 0.875, 0.875, 0.875]], "relaxed_in": "r²SCAN", "starting_structure": "an ordered model of a disordered alloy, made by putting other elements into a structure from the Materials Project or the Crystallography Open Database and relaxing it with the learned potential PET-OMat"}, "values": {"formation_energy_with_its_atom_put_in_its_element_eV": 4.88, "the_same_with_no_atom_moved_eV": 5.02, "element_as": "α-Ga (space group Cmce)", "change_of_net_moment_muB": null}, "ground_state": {"method": "r²SCAN", "program": "dft", "energy_above_hull_meV_per_atom": 2, "magnetic_order": "none"}, "notes_on_the_results": {"notes": ["Of the sites that DFT relaxed, the cheapest is Ga1. The energy with no atom moved is rough, since it adds the gain by relaxing as found on the relaxation's coarser k-points.", "Relaxing moves the nearest atoms: 4 P by 0.12 Å inwards.", "It has a moment of 2.20 μB. This cell's electrons don't divide between the spins in whole numbers, as a lone defect's would, so its moment is unsure. The crystal's gap in r²SCAN is 1.86 eV, and the vacancy leaves 3.0 empty states about 0.2 eV above the valence band.", "The final run's finer k-points raised the vacancy's energy by 0.26 eV, which is included. A learned potential (PET-OMat) gave DFT its first guesses, and found no other low minimum by pushing the atoms around this vacancy. Four further starting structures for DFT had a new bond between two of the vacancy's anions. Those gave no clearly lower form. Also relaxed: Ga2, 0.01 eV higher (its largest move is P's 0.12 Å)."]}, "run_times": {"this_property": ["The learned potential PET-OMat, relaxations of a supercell with a vacancy (63 atoms, 2 defect positions): 30 s on 16 vCPUs (AMD EPYC).", "r²SCAN relaxation in a fixed cell, 13 runs (4 k-points): from 12 s (64 atoms, 4 steps) to 40 s (63 atoms, 8 steps) on 16 vCPUs (AMD EPYC), summing to 5.8 min.", "r²SCAN single point, 5 runs: from 8 s (16 atoms, 16 k-points) to 70 s (63 atoms, 4 k-points, spin-polarised) on 4 vCPUs (AMD EPYC), summing to 2.9 min.", "r²SCAN single point, 21 runs (63 atoms, spin-polarised): from 16 s (4 k-points) to 1.8 min (3×3×3 k-mesh) on 16 vCPUs (AMD EPYC), summing to 11 min.", "Together these used 4.9 vCPU-hours.", "Its runs, timed or not, include those on the perfect crystal, but not any shared ones behind its element's energy."]}}